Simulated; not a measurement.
{"formula": "TiSnO4", "space_group": "I4_1md", "property": "electronic permittivity and Born charges", "method": {"name": "HSE06 perturbation theory, with the ions held, on the structure from r²SCAN", "program": "dft", "known_error": "In our tests of HSE06 on 19 crystals without moments, the electronic permittivity was typically 2% from the measured one, and at worst 35% too low."}, "notes": ["Those differ slightly, which adds to the error of any difference between the runs, and can by itself fail a check.", "The indices and the reflectance, at normal incidence, hold well below the gap and above the vibrations, and the polarisability is by Clausius and Mossotti's relation. A single permittivity is a mean over directions, and the single index and the reflectance follow from the mean electronic permittivity. The principal indices are listed lowest first, and the birefringence is their spread.", "Tensors have x along a and y in the plane of a and b, and a Born tensor is that of the atom at its site's listed position, with a row for each direction of the field. An element's sites are numbered in the structure's order.", "The structure's stability wasn't tested in HSE06.", "The values leave out spin–orbit coupling.", "The remaining notes are on the crystal's structure and ground state.", "The gap in r²SCAN is typically 20 to 30% too narrow, by our tests."], "caution": "Some of these results are doubtful; see the notes after them.", "values": {"electronic_permittivity": 4.88, "refractive_index": 2.21, "principal_refractive_indices": [2.159, 2.159, 2.304], "birefringence": 0.145, "reflectance_below_the_gap": 0.142, "electronic_polarisability_Å3_per_formula_unit": 9.1, "electronic_permittivity_tensor": [[4.66, 0, 0], [0, 4.66, 0], [0, 0, 5.31]], "born_charges_e": [{"site": "Ti", "mean": 6.07, "tensor": [[6.34, 0, 0], [0, 5.48, 0], [0, 0, 6.41]]}, {"site": "Sn", "mean": 4.56, "tensor": [[4.95, 0, 0], [0, 3.52, 0], [0, 0, 5.22]]}, {"site": "O1", "mean": -2.46, "tensor": [[-1.37, 0, 0], [0, -3.15, 0.64], [0, 0.64, -2.85]]}, {"site": "O2", "mean": -2.86, "tensor": [[-1.36, 0, 0], [0, -4.27, -0.73], [0, -0.7, -2.96]]}]}, "structure": {"cell": {"a": 6.618, "c": 6.177}, "sites": [["Ti", "4a", 0, 0, 0], ["Sn", "4a", 0, 0, 0.4978], ["O", "8b", 0, 0.1932, 0.7589], ["O", "8b", 0, 0.1965, 0.2363]], "relaxed_in": "r²SCAN", "starting_structure": "a calculated one from the Alexandria database"}, "ground_state": {"method": "r²SCAN", "program": "dft", "energy_above_hull_meV_per_atom": 49, "magnetic_order": "none"}, "notes_on_the_results": {"notes": ["The field's k-mesh was a little too coarse. So HSE06's response is corrected by two thirds of the change that r²SCAN shows from that mesh to a converged one, since HSE06's electronic permittivity changed by about that share in our tests. Uncorrected, the mean electronic permittivity is 4.83.", "The remaining notes are on the crystal's structure and ground state.", "Another structure of this formula, one from the Materials Project in space group Cmmm, lies 24 meV per atom below the crystal."]}, "run_times": {"this_property": ["HSE06 single point (12 atoms, 32 k-points): 12 s on 16 vCPUs (AMD EPYC).", "HSE06 DFPT permittivity and Born charges with their ground state (12 atoms, 32 k-points): 2.5 min on 16 vCPUs (AMD EPYC).", "r²SCAN DFPT permittivity and Born charges with their ground state (12 atoms, 32 k-points): 52 s on 4 vCPUs (AMD EPYC).", "r²SCAN DFPT permittivity and Born charges with their ground state (12 atoms, 5×5×5 k-mesh, 5×5×5 k-mesh for the density and further k-points of its own for the field's response): 9 s on 16 vCPUs (AMD EPYC).", "Together these used 50 vCPU-minutes."]}}